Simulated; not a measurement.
{"formula": "SrIn2O4", "space_group": "Pnma", "property": "relaxed structure and ground state", "method": {"name": "LAK", "program": "VASP 6.6.1", "in_general": "The crystal is relaxed with density functional theory in VASP, a plane-wave PAW code, using LAK, a meta-GGA functional, with spin. DFT starts from a learned potential's guess (PET-MAD or PET-OMat) where that lies near the starting structure, and from the starting structure too where the guess goes far. A few collinear magnetic orders are tried wherever a moment survives, and the relaxation keeps the starting symmetry unless such an order lowers it. All this is at 0 K, for perfectly ordered crystals, without zero-point energy, spin–orbit coupling, a Hubbard U or long-range dispersion forces. VASP gives the energies, forces and stresses, and our own optimiser moves the atoms and the cell, with the stress corrected for the finite cutoff."}, "structure": {"cell": {"a": 9.963, "b": 3.307, "c": 11.635}, "sites": [["Sr", "4c", 0.2443, 0.25, 0.1525], ["In", "4c", 0.0691, 0.25, 0.3882], ["In", "4c", 0.0812, 0.25, 0.8938], ["O", "4c", 0.0802, 0.25, 0.5741], ["O", "4c", 0.2933, 0.25, 0.8334], ["O", "4c", 0.38, 0.25, 0.5212], ["O", "4c", 0.4768, 0.25, 0.2828]], "relaxed_in": "LAK", "starting_structure": "a measured one from the Crystallography Open Database", "before_relaxation": {"space_group": "Pnma", "cell": {"a": 9.809, "b": 3.265, "c": 11.449}, "sites": [["Sr", "4c", 0.2447, 0.25, 0.1528], ["In", "4c", 0.0708, 0.25, 0.3889], ["In", "4c", 0.0804, 0.25, 0.8936], ["O", "4c", 0.083, 0.25, 0.571], ["O", "4c", 0.296, 0.25, 0.827], ["O", "4c", 0.379, 0.25, 0.519], ["O", "4c", 0.477, 0.25, 0.278]]}}, "values": {"volume_Å3_per_atom": 13.69, "density_g_per_cm3": 6.61, "formation_energy_eV_per_atom": -2.308, "band_gap_eV": 2.68, "least_direct_gap_eV": 2.74, "magnetic_order": "none"}, "measured": ["Measured at an unlisted temperature: a = 9.809 Å, b = 3.265 Å and c = 11.449 Å (Zeitschrift für anorganische und allgemeine Chemie, 1973; COD 2002261). The relaxed volume is 4.5% larger. In the measured cell, the relaxed fractional coordinates put every atom within 0.08 Å of its measured place."], "notes_on_the_results": {"notes": ["Relaxed SrIn₂O₄: space group Pnma, 28 atoms in the primitive cell, 13.69 Å³ per atom, 6.61 g/cm³", "Neighbours: Sr has 8 O (4 at 2.57, 2 at 2.70 and 2 at 2.77 Å). In1 and In2 have 6 O at 2.17 to 2.27 Å [InO₆ octahedron, angles 81 to 105°]. O1, O2 and O3 have 3 In at 2.17 to 2.27 Å and 2 Sr at 2.57 to 2.70 Å. O4 has 3 In (2 at 2.18 and 1 at 2.19 Å) and 2 Sr at 2.77 Å. The shortest Sr–In distance is 3.25 Å, Sr–Sr 3.31 Å and In–In 3.31 Å.", "Formation energy: −2.308 eV per atom, from fcc Sr (space group Fm-3m), tetragonal In (space group I4/mmm) and O₂ molecules.", "Magnetism: no moments survive from a start with parallel spins.", "Band gap (LAK): 2.68 eV, indirect, from a point near k = (0.44, 0.19, 0.44) to Γ. The least direct gap is 2.74 eV, at Γ. Here k is in the reciprocal axes of the conventional cell."]}, "run_times": {"this_calculation": ["VASP, LAK single point (28 atoms, 12 k-points, spin-polarised, light settings): 18 min on 4 vCPUs (AMD EPYC).", "VASP, LAK single point (28 atoms, 81 k-points): 10 min on 16 vCPUs (Intel Xeon).", "The learned potential PET-OMat, finite-difference Hessian to precondition DFT's relaxation (28 atoms): 12 s on 4 vCPUs (Intel Xeon).", "VASP, LAK relaxation (28 atoms, 12 k-points, 5 steps): 23 min on 16 vCPUs (Intel Xeon).", "VASP, LAK single point with band energies (28 atoms, 24 k-points, bands at 99 k-points): 29 min on 16 vCPUs (Intel Xeon).", "Together these used 18 vCPU-hours."]}}